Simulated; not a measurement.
{"formula": "Tl2Cr2USe6", "space_group": "C2/m", "property": "refractive index and optical absorption", "method": {"name": "r²SCAN+rVV10 by independent particles, moved to HSE06's gap, without excitons, local fields, phonons or spin–orbit coupling", "program": "dft"}, "notes": ["HSE06 can open a false gap in a magnetic chalcogenide, pnictide or intermetallic compound of V, Cr, Fe, Co or Ni that is really a metal, or make a real gap far too wide: in one of our tests three times the measured one.", "Coordinates of k are in the reciprocal axes of the conventional cell.", "The remaining notes are on the crystal's structure and ground state.", "A partly filled 5f shell has several states in r²SCAN, and a calculation can end in one that is up to 0.1 eV per atom above the lowest, with another gap and another ranking of the magnetic orders.", "The ground state's moments on uranium are the spins alone, without the orbital moments that spin–orbit coupling brings. The real moments on uranium, and their order, may be quite different, or they may vanish.", "r²SCAN puts the filled 5f levels of uranium too high and the empty ones too low, so the real gap may be much wider than r²SCAN's.", "r²SCAN+rVV10 can choose the wrong magnetic order, or give one to a crystal that really has none."], "caution": "Some of these results are doubtful; see the notes after them.", "structure": {"cell": {"a": 6.538, "b": 11.518, "c": 8.007, "beta": 104.69}, "sites": [["Tl", "4g", 0, 0.1562, 0], ["Cr", "4h", 0, 0.3331, 0.5], ["U", "2c", 0, 0, 0.5], ["Se", "4i", 0.3055, 0, 0.3085], ["Se", "8j", 0.2383, 0.1806, 0.6914]], "relaxed_in": "r²SCAN+rVV10", "starting_structure": "a calculated one from the Alexandria database"}, "values": {"refractive_index_at_589_nm": null, "onset_of_direct_absorption_at_1_per_μm_eV": null}, "ground_state": {"method": "r²SCAN+rVV10", "program": "dft", "energy_above_hull_meV_per_atom": 29, "magnetic_order": "ferromagnetic"}, "notes_on_the_results": {"notes": ["The unshifted direct gap is under 0.15 eV. The dipoles grow as one over that gap, and a shift doesn't shrink them, so the absorption near the edge can be far too high. So none of the figures in these notes is given as a value.", "Optical spectrum by independent particles, in the DFT code with r²SCAN+rVV10, without excitons, local fields, phonons or spin–orbit coupling. Every transition is moved up by 1.05 eV, which makes the least direct gap 1.17 eV, as in HSE06. The band gap in HSE06 is 0.99 eV, and without phonons nothing is absorbed between the two.", "The transition across r²SCAN+rVV10's least direct gap, at a point near k = (0.36, 0.99, −0.22), is weak: its Kane energy 2|p|²/m is 0.01 eV, as a mean over polarisations. The first one at that point whose mean Kane energy is 1 eV or more lies 1.02 eV higher.", "Averaged over polarisations, absorption reaches 1 per μm (10⁴ cm⁻¹) at 1.30 eV, which is 0.31 eV above the band gap of 0.99 eV, and 10 per μm at 2.17 eV. At 589 nm (2.10 eV) it is 7.3 per μm.", "Some polarisation reaches 1 per μm at 1.19 eV, and at 1.48 eV all of them do, a spread of 0.29 eV. The first polarisation lies along b and the last at 37° from a, 90° apart.", "Up to 8 eV, the mean ε₂, smoothed by 0.1 eV, has a peak of 11 at 5.1 eV.", "With the ions held, the mean permittivity is 8.84 in the static limit, for a long-wave index of 2.97 and a birefringence of 0.079. At 589 nm the mean refractive index is 3.34 (3.26 at 31° from a, 3.37 along b and 3.38 at 45° from c), with a birefringence of 0.126. That photon's energy lies above the direct gap, so the index there is the real part of a complex one, and can change fast with the wavelength. The mean index doesn't rise from 656 nm to 486, where it is 3.29 and 3.25, so it has no Abbe number.", "Sunlight (AM1.5G) offers 48.8 mA/cm² above the band gap of 0.99 eV, of which a film 500 nm thick on a mirror, with no reflection at its front, absorbs 36.7 by direct transitions. With only the radiative loss of a perfect absorber with that gap, the film's efficiency would be 23.4%.", "The shift exceeds the gap that it corrects, so the strength of the absorption near the edge is uncertain. In a magnet one shift for all transitions is crude, and those within an ion's own shell, which colour many such crystals, are missing. With Tl and uranium, spin–orbit coupling could lower the edge by anything from almost nothing to about 1.2 eV, and no value from this spectrum is corrected for that. If p, d or f levels of Tl and uranium form a band edge, spin–orbit coupling mixes them, which can brighten a weak or forbidden transition, though not one that parity forbids, and can shrink the spread between polarisations. r²SCAN+rVV10 misplaces the f levels of uranium, so the transitions from or to them are unreliable."], "on_the_method": {"known_error": "Our tests don't cover a spectrum that fails its checks."}}, "run_times": {"this_property": ["HSE06 single point with band energies, 2 runs (11 atoms, 30 k-points, bands at 7 k-points, spin-polarised): 9.3 to 13 min each on 16 vCPUs (Intel Xeon).", "PBEsol+U single point, 2 runs (11 atoms, 12 k-points, spin-polarised): 25 s to 4.9 min each on 4 vCPUs (Intel Xeon).", "PBEsol+U search for the lowest filling of the orbitals (11 atoms, 12 k-points, spin-polarised, light settings): 5.9 min on 4 vCPUs (Intel Xeon).", "r²SCAN+rVV10 single point with independent-particle optics, 2 runs (11 atoms, 160 k-points, spin-polarised): 2.9 min (1 k-point for the optics, 37 empty bands) and 14 min (75 empty bands, k·p interpolation between the k-points) on 16 vCPUs (Intel Xeon).", "Together these used 11 vCPU-hours."]}}